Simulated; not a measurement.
{"formula": "Na2Mn2PdO6", "space_group": "C2/m", "property": "refractive index and optical absorption", "method": {"name": "r²SCAN+U by independent particles, moved to HSE06's gap, without excitons, local fields, phonons or spin–orbit coupling", "program": "dft", "known_error": "We have no test on magnets, and in our tests on 54 other crystals with direct gaps over 1.2 eV, it missed the refractive index measured below the gap by 3% on average."}, "notes": ["In a magnet one shift for all transitions is crude, and those within an ion's own shell, which colour many such crystals, are missing.", "The onsets share the error of HSE06's gap. In our tests on 44 magnetic insulators of 3d metals, HSE06 missed the measured gap, mostly an edge of absorption, by 0.7 eV on average, and was usually too wide.", "Coordinates of k are in the reciprocal axes of the conventional cell.", "The remaining notes are on the crystal's structure and ground state.", "In our tests on oxides, the gap in r²SCAN with a U missed measured ones by 0.5 eV on average, and was about as often too wide as too narrow.", "r²SCAN+U can choose the wrong magnetic order, or give one to a crystal that really has none."], "values": {"refractive_index_at_long_wavelengths": 2.18, "electronic_permittivity": 4.77, "refractive_index_at_589_nm": 2.32, "refractive_index_at_589_nm_by_polarisation": {"at 5° from c": 2.05, "nearly perpendicular to the bc plane": 2.37, "along b": 2.51}, "birefringence_at_long_wavelengths": 0.399, "birefringence_at_589_nm": 0.46, "abbe_number": null, "onset_of_direct_absorption_at_1_per_μm_eV": 2.69, "onset_above_band_gap_eV": 0.13, "onset_of_direct_absorption_at_10_per_μm_eV": 2.91, "direct_absorption_at_589_nm_per_μm": 0, "efficiency_of_an_ideal_solar_cell_0.5_μm_thick_by_direct_absorption_percent": 8.3}, "structure": {"cell": {"a": 5.468, "b": 8.744, "c": 5.778, "beta": 110.06}, "sites": [["Na", "4g", 0, 0.1718, 0], ["Mn", "4h", 0, 0.334, 0.5], ["Pd", "2c", 0, 0, 0.5], ["O", "4i", 0.2644, 0, 0.3243], ["O", "8j", 0.2057, 0.1752, 0.7006]], "relaxed_in": "r²SCAN+U (U = 1.7 eV on Mn)", "starting_structure": "a calculated one from the Alexandria database"}, "ground_state": {"method": "r²SCAN+U", "program": "dft", "energy_above_hull_meV_per_atom": 64, "magnetic_order": "antiferromagnetic"}, "notes_on_the_results": {"notes": ["Every transition is moved up by 1.31 eV, which makes the least direct gap 2.66 eV, as in HSE06. The band gap in HSE06 is 2.56 eV, and without phonons nothing is absorbed between the two.", "The transition across r²SCAN+U's least direct gap, at a point near k = (0.67, 0.01, −0.14), is weak: its Kane energy 2|p|²/m is 0.03 eV, as a mean over polarisations. No transition at that point up to 3.0 eV higher has a mean Kane energy of 1 eV.", "Some polarisation reaches 1 per μm at 2.66 eV, and at 2.76 eV all of them do, a spread of 0.09 eV. The first polarisation lies perpendicular to the ab plane and the last along a, 89° apart.", "Up to 10 eV, the mean ε₂, smoothed by 0.1 eV, has peaks of 1.3 at 2.9 eV and 8.5 at 5.3 eV.", "The mean index rises by 0.1526 from 656 to 486 nm, for an Abbe number of 8.6, which doesn't count, since the crystal absorbs at or near those wavelengths.", "Sunlight (AM1.5G) offers 5.5 mA/cm² above the band gap of 2.56 eV, of which a film 500 nm thick on a mirror, with no reflection at its front, absorbs 4.0 by direct transitions. With only the radiative loss of a perfect absorber with that gap, a film's efficiency would be 8.3%."]}, "run_times": {"this_property": ["HSE06 single point with band energies (11 atoms, 63 k-points, bands at 8 k-points, spin-polarised): 53 s on 16 vCPUs (Intel Xeon).", "r²SCAN+U single point with independent-particle optics (11 atoms, 294 k-points, 97 bands, k·p interpolation between the k-points, spin-polarised): 70 s on 16 vCPUs (Intel Xeon).", "r²SCAN+U single point with independent-particle optics (11 atoms, 294 k-points, 1 k-point for the optics, 30 empty bands, spin-polarised): 73 s on 16 vCPUs (Intel Xeon).", "Together these used 52 vCPU-minutes."]}}